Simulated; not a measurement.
{"formula": "Rb2AgPdF6", "space_group": "Fm-3m", "property": "relaxed structure and formation energy", "method": {"name": "r²SCAN", "program": "dft", "known_error": "On oxides and halides in our tests, it missed measured formation enthalpies by 0.07 eV per atom and volumes by 1% on average. Its competing phases and elements may have used any of our builds. Put on one zero, their energies agreed within 0.13 meV per atom in nine of ten, but about one magnetic run in fifty ended in another state."}, "notes": ["A learned potential took the relaxation's first steps, and DFT finished it. No distortion of lower symmetry was looked for, except any that an order of spins or orbitals brings, so the crystal may be unstable against one.", "The hull is built from a list of measured and predicted phases of these elements, in the same method. Most of those were relaxed by a learned potential and then loosely by DFT, which in a few left the potential's cell as it was.", "In our tests the cohesive energies of 22 transition metals missed by 0.4 eV per atom on average, and a compound carries its elements' errors in proportion.", "The states at the Fermi level are averaged over about 0.1 eV.", "The formation energy is relative to bcc Rb, fcc Ag, fcc Pd (ferromagnetic in r²SCAN, unlike the real metal; the moments lower that metal by about 10 meV per Pd atom) and F₂ molecules.", "Our list of phases has no other structure of this formula, so none was compared.", "The relaxed crystal is itself among the listed phases, one from the Materials Project.", "Without a U, r²SCAN can turn an insulating oxide or halide with moments into a metal.", "r²SCAN can give a metal moments that are too large, or that the real one lacks, and can choose the wrong order."], "caution": "Some of these results are doubtful; see the notes after them.", "values": {"formation_energy_eV_per_atom": -2.134, "energy_above_hull_meV_per_atom": 0, "cohesive_energy_eV_per_atom": 3.51, "band_gap_eV": 0.0, "states_at_fermi_level_per_eV_per_atom": 0.14, "unenhanced_sommerfeld_coefficient_mJ_per_K2_per_mol_of_atoms": 0.32, "density_g_per_cm3": 5.08, "volume_Å3_per_atom": 16.32, "magnetic_order": "ferromagnetic", "kind_of_order_is_decided_in_this_method": true, "net_moment_μB_per_formula_unit": 1.0, "dimensions_of_bonding": 3, "is_polar": false, "nearest_neighbours_Å": {"Pd–F": 2.07, "Ag–F": 2.27, "Rb–F": 3.07}, "neighbours": {"Rb": "12 F at 3.07 Å [RbF₁₂ cuboctahedron]", "Ag": "6 F at 2.27 Å [AgF₆ octahedron]", "Pd": "6 F at 2.07 Å [PdF₆ octahedron]", "F": "1 Pd at 2.07 Å, 1 Ag at 2.27 Å (Pd–F–Ag 180°) and 4 Rb at 3.07 Å"}, "shortest_distances_of_other_pairs_Å": {"Rb–Ag": 3.76, "Rb–Pd": 3.76}, "lowest_mixture_of_other_formulas": [{"formula": "Rb2PdF6", "space_group": "P-3m1", "share_of_atoms": 0.675, "formation_energy_eV_per_atom": -2.342, "structure_is_by_analogy": true}, {"formula": "Rb2PdF4", "space_group": "P4/mmm", "share_of_atoms": 0.175, "formation_energy_eV_per_atom": -2.378, "structure_is_from": "OQMD"}, {"formula": "Ag2F", "space_group": "P-3m1", "share_of_atoms": 0.15, "formation_energy_eV_per_atom": -0.847, "structure_is_from": "the Materials Project"}], "energy_above_that_mixture_meV_per_atom": -11}, "structure": {"cell": {"a": 8.675}, "sites": [["Rb", "8c", 0.25, 0.25, 0.25], ["Ag", "4a", 0, 0, 0], ["Pd", "4b", 0.5, 0.5, 0.5], ["F", "24e", 0.2616, 0, 0]], "relaxed_in": "r²SCAN", "before_relaxation": {"source": "a calculated one from the Materials Project", "space_group": "Fm-3m", "cell": {"a": 8.665}, "sites": [["Rb", "8c", 0.25, 0.25, 0.25], ["Ag", "4a", 0, 0, 0], ["Pd", "4b", 0.5, 0.5, 0.5], ["F", "24e", 0.2609, 0, 0]]}}, "notes_on_the_results": {"notes": ["Through its 6 F, Ag shares corners with 6 Pd. Through its 6 F, Pd shares corners with 6 Ag. That count leaves out Rb.", "The Pd ions lie on a symmetry axis and, by a rough count from the net moment, may have their d level partly filled. Uniform strains that split it led to no clearly lower state, but no run started from a Jahn–Teller distortion that alternates from ion to ion. So r²SCAN could have missed a gap that needs such a distortion, or an order of the orbitals or charges.", "Its electrons could fill whole bands, but these overlap the next by at least 1.04 eV."]}, "run_times": {"relaxation_and_ground_state": ["The learned potential PET-MAD, first guess at the structure, which DFT may not use (10 atoms): 16 s on 4 vCPUs (AMD EPYC).", "r²SCAN single point, 15 runs (10 atoms): from 7 s (6×6×6 k-mesh, light settings) to 15 s (8×8×8 k-mesh, spin-polarised) on 4 vCPUs, summing to 2.7 min.", "r²SCAN single point, 5 runs (spin-polarised): from 5 s to 19 s (both of those: 20 atoms, 108 k-points, light settings) on 16 vCPUs, summing to 58 s.", "r²SCAN relaxation, 3 runs (spin-polarised): from 9 s (10 atoms, 6×6×6 k-mesh, 5 steps) to 40 s (20 atoms, 256 k-points, 7 steps) on 16 vCPUs (Intel Xeon), summing to 70 s.", "r²SCAN single point with band energies (10 atoms, 8×8×8 k-mesh, bands at 68 k-points, spin-polarised): 9 s on 16 vCPUs (Intel Xeon).", "r²SCAN single point with band energies, 2 runs (10 atoms, 8×8×8 k-mesh, spin-polarised): 16 s (bands at 24 k-points) and 27 s (bands at 17 k-points) on 4 vCPUs.", "Together these used 51 vCPU-minutes."]}}